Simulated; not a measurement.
{"formula": "CsAgGa2I8", "space_group": "P-3", "property": "electric field gradients and quadrupole couplings", "method": {"name": "r²SCAN+rVV10", "program": "dft", "known_error": "In our tests on 74 crystals, 83 quadrupole couplings of various elements lay typically 10% from the measured ones, and within 25% four times in five, though small ones can be far off."}, "notes": ["The gradients are for atoms at rest. Vzz is the tensor's principal value of largest size. A coupling is the size of eQVzz/h, for the isotope's tabulated quadrupole moment Q (Stone, IAEA, INDC(NDS)-0833, 2021). A site's number counts its element's sites in the structure's order.", "Spin–orbit coupling is left out, which can move the gradients at and beside I. In our tests it moved some heavy elements' by next to nothing, and Bi's in Bi₂Se₃ by over half.", "The remaining notes are on the crystal's structure and ground state.", "r²SCAN+rVV10 puts Cu's and Ag's filled d levels too high, so such a compound's gap is typically 1 to 2 eV too narrow, and can close.", "With spin–orbit coupling a gap in r²SCAN+rVV10 is usually too narrow, so it needn't be nearer the real one than the gap without."], "values": {"sites": {"Cs": {"Vzz_1e21_V_per_m2": 0.29, "asymmetry": 0.0, "isotope": "133Cs", "quadrupole_coupling_size_MHz": 0.024, "highest_NQR_line_MHz": 0.005}, "Ag": {"Vzz_1e21_V_per_m2": -0.68, "asymmetry": 0.0}, "Ga": {"Vzz_1e21_V_per_m2": -0.59, "asymmetry": 0.0, "isotope": "69Ga", "quadrupole_coupling_size_MHz": 2.45, "highest_NQR_line_MHz": 1.22}, "I1": {"Vzz_1e21_V_per_m2": 58.3, "asymmetry": 0.0, "Vzz_axis": "along c (towards a neighbouring Ga)", "isotope": "127I", "quadrupole_coupling_size_MHz": 970, "highest_NQR_line_MHz": 291}, "I2": {"Vzz_1e21_V_per_m2": 56.1, "asymmetry": 0.25, "Vzz_axis": "towards a neighbouring Ga", "isotope": "127I", "quadrupole_coupling_size_MHz": 932, "highest_NQR_line_MHz": 276}}}, "structure": {"cell": {"a": 7.258, "c": 10.356}, "sites": [["Cs", "1a", 0, 0, 0], ["Ag", "1b", 0, 0, 0.5], ["Ga", "2d", "1/3", "2/3", 0.2504], ["I", "2d", "1/3", "2/3", 0.0037], ["I", "6g", -0.006, 0.332, 0.3271]], "relaxed_in": "r²SCAN+rVV10", "starting_structure": "a calculated one from the Alexandria database"}, "ground_state": {"method": "r²SCAN+rVV10", "program": "dft", "energy_above_hull_meV_per_atom": 2, "magnetic_order": "none"}, "notes_on_the_results": {"notes": ["By Löwdin's projections, I1's p orbital along the axis of Vzz holds 1.46 electrons, and the two across it 1.87 each on average; I2's p orbital along the axis of Vzz holds 1.47 electrons, and the two across it 1.88 each on average. These counts move charge from anions to cations, so they compare only between sites with like neighbours, and to about 0.03 electron. In our tests such counts followed large changes of a gradient, but not always those of about 10%."]}, "run_times": {"this_property": ["r²SCAN+rVV10 single point with electric field gradients (12 atoms, 81 k-points): 38 s on 4 vCPUs (Intel Xeon).", "r²SCAN+rVV10 single point (12 atoms, 81 k-points): 49 s on 4 vCPUs (Intel Xeon).", "Together these used 5.8 vCPU-minutes."]}}